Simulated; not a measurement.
{"formula": "Fe5O7", "space_group": "Cm", "property": "thermal expansion", "method": {"name": "harmonic phonons by finite displacements in r²SCAN+U", "program": "Our DFT code for the forces and phonopy 4.13 for the interpolation, with our own scripts for the force constants and sums", "known_error": "In our tests of r²SCAN, 11 of 136 crystals with a measured structure had an imaginary mode, and in 7 crystals whose lowest mode was at 20i to 73i cm⁻¹, VASP's lay within 9 cm⁻¹ of it."}, "notes": ["Wavevectors q are in the reciprocal axes of the conventional cell.", "The remaining notes are on the crystal's structure and ground state.", "In our tests on oxides, the gap in r²SCAN with a U missed measured ones by 0.5 eV on average, and was about as often too wide as too narrow.", "r²SCAN+U can choose the wrong magnetic order, or give one to a crystal that really has none.", "With a U, an order of the d orbitals can distort a crystal far more than it really does."], "caution": "Some of these results are doubtful; see the notes after them.", "values": {"mean_linear_expansion_at_300_K_1e-6_per_K": null}, "structure": {"cell": {"a": 9.618, "b": 2.882, "c": 8.766, "beta": 105.07}, "sites": [["Fe", "2a", 0, 0, 0], ["Fe", "2a", 0.1067, 0, 0.4027], ["Fe", "2a", 0.217, 0, 0.826], ["Fe", "2a", 0.4116, 0, 0.5965], ["Fe", "2a", 0.8072, 0, 0.222], ["O", "2a", 0.0619, 0, 0.6267], ["O", "2a", 0.1435, 0, 0.1956], ["O", "2a", 0.369, 0, 0.0423], ["O", "2a", 0.4572, 0, 0.3697], ["O", "2a", 0.6068, 0, 0.9084], ["O", "2a", 0.7631, 0, 0.4692], ["O", "2a", 0.844, 0, 0.7706]], "relaxed_in": "r²SCAN+U (U = 2.5 eV on Fe)", "starting_structure": "a calculated one from the Materials Project"}, "ground_state": {"method": "r²SCAN+U", "program": "our DFT code", "energy_above_hull_meV_per_atom": 126, "magnetic_order": "ferrimagnetic"}, "notes_on_the_results": {"notes": ["No expansion was calculated, since the quasi-harmonic approximation needs every phonon to be real.", "There are imaginary modes at 1 of the 14 wavevectors that were calculated. The lowest calculated mode is 36i cm⁻¹ at q = (0, 0, 1/2). It has 66% of its kinetic energy on Fe and 34% on O, and moves the atoms mostly along b. O moves furthest. So the crystal would distort at 0 K, unless zero-point motion prevents it. Heat can make such a structure stable, which harmonic phonons can't show.", "Its d or f orbitals are ordered, and how its modes split depends on which of their states the search found.", "The remaining notes are on the crystal's structure and ground state.", "The crystal's relaxation began in space group C2/m with 12 atoms in the primitive cell, and didn't keep that symmetry."]}, "run_times": {"this_property": ["Our DFT code, r²SCAN+U single point, 421 runs (spin-polarised): from 34 s (12 atoms, 512 k-points) to 14 min (48 atoms, 128 k-points) on 16 vCPUs, summing to 28 h.", "Our DFT code, PBEsol+U single point, 4 runs (12 atoms, spin-polarised): from 9 s (60 k-points, light settings) to 17 s (80 k-points) on 4 vCPUs (AMD EPYC), summing to 51 s.", "Our DFT code, PBEsol+U single point, 2 runs (12 atoms, spin-polarised): 22 s (400 k-points) and 24 s (480 k-points) on 16 vCPUs (AMD EPYC).", "Our DFT code, PBEsol+U search for the lowest filling of the orbitals, 2 runs (12 atoms, 25 k-points, spin-polarised, light settings): 8 to 21 s each on 4 vCPUs (AMD EPYC).", "Our DFT code, PBEsol+U relaxation (12 atoms, 160 k-points, spin-polarised, 7 steps): 19 s on 16 vCPUs (AMD EPYC).", "Our DFT code, PBEsol+U single point with band energies, 2 runs (12 atoms, 400 k-points, spin-polarised): 21 s (bands at 28 k-points) and 32 s (bands at 266 k-points) on 16 vCPUs (AMD EPYC).", "Our DFT code, PBEsol+U DFPT permittivity and Born charges with their ground state (12 atoms, 225 k-points, 384-point k-mesh for the field's response in a reduced basis, spin-polarised): 5.0 min on 16 vCPUs (AMD EPYC).", "phonopy, phonon spectrum and thermal properties from given force constants (12 atoms): 6 s on 4 vCPUs (AMD EPYC).", "phonopy, phonon density of states from given force constants (12 atoms): 4 s on 4 vCPUs (AMD EPYC).", "Together these used 444 vCPU-hours."]}}